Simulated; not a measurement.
{"formula": "C7H4N2F2", "space_group": "P-1", "property": "spin–orbit splittings at the band edges", "method": {"name": "r²SCAN with spin–orbit coupling", "program": "dft", "known_error": "In our tests on 11 semiconductors with no atom heavier than tellurium, r²SCAN's split-off energies were typically 5% under the measured ones (in Carrier and Wei, arXiv:cond-mat/0403409), while its gaps are usually too narrow, and its spin splittings have had only one test against measurement (Sakano et al., arXiv:1205.3005)."}, "notes": ["The bands, and so the gap, were made self-consistent with spin–orbit coupling, with no atom moved.", "The crystal has an inversion, which with time reversal keeps every level twofold, so no band's spins are split.", "Coordinates of k are in the reciprocal axes of the conventional cell.", "The remaining notes are on the crystal's structure and ground state.", "In a crystal of molecules, the gap in r²SCAN+rVV10 was typically 35 to 45% narrower than by G₀W₀ in our tests."], "structure": {"cell": {"a": 3.879, "b": 6.536, "c": 12.813, "alpha": 103.44, "beta": 96.57, "gamma": 92.96}, "sites": [["C", "2i", -0.005, 0.3705, 0.178], ["C", "2i", 0.0673, 0.6384, 0.3423], ["C", "2i", 0.1168, 0.2311, 0.7124], ["C", "2i", 0.1236, 0.4347, 0.2872], ["C", "2i", 0.2038, 0.7143, 0.4536], ["C", "2i", 0.236, 0.3143, 0.8211], ["C", "2i", 0.4362, 0.1889, 0.8887], ["H", "2i", 0.0374, 0.2152, 0.1317], ["H", "2i", 0.1654, 0.0727, 0.6716], ["H", "2i", 0.2666, 0.3312, 0.3279], ["H", "2i", 0.3381, 0.7204, 0.0594], ["N", "2i", 0.1826, 0.508, 0.8755], ["N", "2i", 0.3203, 0.7754, 0.5434], ["F", "2i", 0.2225, 0.1224, 0.9549], ["F", "2i", 0.4639, 0.9892, 0.1762]], "relaxed_in": "r²SCAN+rVV10", "starting_structure": "a measured one from the Crystallography Open Database"}, "values": {"r²SCAN_gap_without_the_coupling_eV": 3.44, "r²SCAN_gap_with_the_coupling_eV": 3.44, "valence_top_at": "near k = (0.04, −0.21, 0.5)", "conduction_bottom_at": "zone-boundary point k = (0.5, 0, 0)", "valence_spin_splitting_meV": 0, "valence_spin_splitting_coefficient_α_eV_Å": 0, "conduction_spin_splitting_meV": 0, "conduction_spin_splitting_coefficient_α_eV_Å": 0}, "ground_state": {"method": "r²SCAN+rVV10", "program": "dft", "energy_above_hull_meV_per_atom": 361, "magnetic_order": "none"}, "notes_on_the_results": {"notes": ["Without the coupling, neither edge is a threefold level that lies clear of the other bands, so no split-off energy is given.", "The remaining notes are on the crystal's structure and ground state.", "Its volume ends 8% smaller than in the measured structure from which it began. The calculation leaves out thermal and zero-point expansion."]}, "run_times": {"this_property": ["r²SCAN single point, 2 runs (30 atoms): 12 s (150 k-points) and 20 s (36 k-points) on 16 vCPUs.", "r²SCAN single point with band energies, 2 runs (30 atoms, 36 k-points): 7 s (bands at 150 k-points) and 9 s (bands at 67 k-points) on 16 vCPUs (AMD EPYC).", "r²SCAN+SOC single point with band energies (30 atoms, 36 k-points, with a search for the band edges over many further k-points): 14 s on 16 vCPUs (AMD EPYC).", "Together these used 17 vCPU-minutes."]}}